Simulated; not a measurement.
{"property": "adsorption energy", "adsorbate": "BCl3", "adsorbate_name": "boron trichloride", "adsorbate_formula": "BCl3", "surface": "bare Ag(111)", "series": ["Adsorption of BCl3 on the close-packed faces of bare metals, changing the metal"], "definition": "The energy of the slab with one adsorbate, less those of the relaxed clean slab and the free adsorbate, so that a negative one means binding. It has no zero-point, thermal or spin–orbit term.", "method": "Plane-wave PAW DFT, with a dipole correction and Gaussian smearing of 0.2 eV, extrapolated to none. r²SCAN+rVV10 relaxed the slabs at a cutoff of 570 eV with a shifted 2×2 mesh, and their energies are single points with a shifted 4×4 mesh. rev-vdW-DF2 and vdW-DF2 each relaxed the lowest structure and its references again, with no search of its own (so a looser form may be lower in it) and with the slab scaled to its own lattice, at 510 eV (570 for vdW-DF2). The free adsorbate is in a box, at Γ with 0.01 eV of smearing. The DFT code's cutoffs are the middle of a smooth edge, and its single points have its search for lower electronic states. The slab's runs have no spin.", "slab": "The slab was cut from the bulk crystal, with 4 atomic layers. The lowest 2 are held at the bulk's places. Its cell has 64 Ag, and one adsorbate on one side, which is 0.87 per nm².", "search": "The learned potential PET-MAD with D3 and another learned potential proposed poses from 208 starts and 48 further moves. DFT took a few steps in 10 trials, and went on to relax 4. The search was for the whole molecule, and didn't look for its reactions, whose products may lie much lower. Starts were put in contact, so a barrier may lie between the gas and a structure here.", "known_errors": "Against 16 measured energies of NH₃ and small organic molecules on Cu, Ag, Au and Pt, r²SCAN+rVV10 failed our check. It missed them by 0.22 eV on average (31% of their mean), always binding too strongly, and changes between like cases by 0.22 eV (42%). The other methods' errors in the energies were 11% in rev-vdW-DF2, 34% in vdW-DF2 and 55% in RPBE (4 cases). None of those adsorbates had B or Cl. Against the RPA on its own structures, on Cu, Ru, Mo and TiN, r²SCAN+rVV10 bound molecules more strongly by 0.42 eV on average (44%, in 38 cases), and atoms and radicals by 0.45 eV (12%, in 17). rev-vdW-DF2 did so by 21% and 13%. In 70 random cases, two searches that were at least as thorough as this one differed by over 0.05 eV in five (by up to 1.2 eV, or about 50%), and in a sixth only one of them found a minimum with the molecule whole. So a lower structure is missed in a few per cent or more. In 25 cases, 1.3 to 2 times the area moved the energy by 0.02 eV on average (1%), and 0.19 at most. On ten metallic faces two more held layers moved CO's and O's energies by 0.06 eV on average (2%), and by 0.13 at most.", "adsorption_energy_eV": {"r²SCAN+rVV10": -0.48, "rev-vdW-DF2": -0.34, "vdW-DF2": -0.32}, "agreement": "The 3 functionals agree on the sign. They span 0.16 eV, or 33% of r²SCAN+rVV10's value.", "in_r²SCAN+rVV10": {"geometry": {"about": "A bond here is a distance within 0.4 Å of the sum of two covalent radii, or 0.3 Å with H.", "binding": "No atom of it is within bonding distance of the surface, and it has no ordinary hydrogen bond.", "pair_that_comes_nearest_to_a_bond_ang": {"adsorbate Cl to surface Ag": 3.28}, "height_of_its_lowest_B_over_the_outermost_Ag_ang": 3.27, "its_most_changed_bonds_free_and_adsorbed_ang": {"B–Cl": [[1.739, 1.742], [1.739, 1.742], [1.739, 1.742]]}, "largest_move_in_the_slab_but_for_H_ang": {"Ag": 0.02}, "shortest_distance_to_its_periodic_images_ang": 8.51}, "parts_of_the_energy_eV": {"straining_the_slab": 0.0, "straining_the_adsorbate": 0.0, "joining_the_two_in_those_shapes": -0.48}, "rVV10's_term_within_the_whole_eV": -0.34, "bader_charges_e": {"net_on_the_adsorbate's_atoms": -0.04}, "dipole_of_the_free_adsorbate_debye": 0.0, "work_function_clean_and_covered_eV": [4.51, 4.23], "d_band_centre_of_the_clean_site_from_the_fermi_level_eV": {"Ag": -4.39}, "vibrations": {"about": "Harmonic and unscaled. The slab is fixed. Modes against the surface are rough, and those under 100 cm⁻¹ aren't listed.", "free_per_cm": [956, 953, 471, 455, 254, 254], "adsorbed_per_cm": [929, 928, 464, 398, 251, 251], "change_of_zero_point_energy_on_adsorption_eV": 0.0}, "structure": {"about": "In Å, from the slab's nearest atom, with z along the outward normal.", "cell_ang": [[11.53, 0.0, 0.0], [-5.765, 9.985, 0.0], [0.0, 0.0, 28.0]], "adsorbate": ["B 1.45 -0.83 3.28", "Cl -0.06 0.04 3.28", "Cl 1.45 -2.58 3.28", "Cl 2.96 0.04 3.28"], "nearest_atoms_of_the_slab": ["Ag 0.00 0.00 0.00", "Ag 2.89 0.00 0.00", "Ag 1.45 -2.51 0.00", "Ag 5.77 0.00 0.01", "Ag 4.33 2.49 0.01", "Ag -1.44 2.50 0.01", "Ag 2.89 -5.00 0.01", "Ag -2.88 0.00 0.01", "Ag 0.00 -5.00 0.01", "Ag 1.45 2.50 0.01"]}}, "as_the_other_functionals_relaxed_it": {"rev-vdW-DF2": {"lattice_longer_by_percent": 0.8, "distance_from_its_Cl_to_Ag_ang": 3.44}, "vdW-DF2": {"lattice_longer_by_percent": 6.2, "distance_from_its_Cl_to_Ag_ang": 3.69}}, "orbital_levels_from_the_vacuum_eV": {"about": "An empty level within 1.2 eV of the vacuum is left out.", "r²SCAN+rVV10": {"free_adsorbate": {"highest_filled": -8.0, "lowest_empty": -2.4}}}, "runs_below": "They are those on the slab with its adsorbate, and any that ran out of memory. The references' had like inputs, and are left out with their warnings. The first steps were stopped after six on purpose, which the DFT code can call a failure.", "run_times": ["relaxations with a learned potential, and not DFT (68 atoms): 16 s on one shared H100.", "search for poses with the learned potential PET-MAD-S 1.6.0 and D3 (68 atoms): 807 s on 16 vCPUs (AMD EPYC).", "r²SCAN+rVV10 first steps from several poses in the DFT code, 3 runs (68 atoms): 569 to 1,581 s each on 8 vCPUs (AMD EPYC, Intel Xeon).", "r²SCAN+rVV10 relaxation, 3 runs (68 atoms): 359 to 1,240 s each on 8 vCPUs (Intel Xeon).", "r²SCAN+rVV10 forces at displaced structures, for vibrations, in the DFT code (68 atoms): 2,102 s on 8 vCPUs (AMD EPYC).", "r²SCAN+rVV10 single point (68 atoms): 817 s on 16 vCPUs (Intel Xeon).", "rev-vdW-DF2 relaxation (68 atoms): 627 s on 8 vCPUs (Intel Xeon).", "rev-vdW-DF2 single point (68 atoms): 119 s on 16 vCPUs (Intel Xeon).", "vdW-DF2 relaxation (68 atoms): 1,903 s on 8 vCPUs (Intel Xeon).", "vdW-DF2 single point (68 atoms): 128 s on 16 vCPUs (Intel Xeon)."]}